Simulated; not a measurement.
{"formula": "ScRhGaAl4", "space_group": "P4/mmm", "property": "plasma frequency and Fermi velocity", "method": {"name": "r²SCAN", "program": "The DFT code and BoltzTraP2 26.3.1", "known_error": "In our tests on 28 metals, its plasma frequencies missed the measured ones by 13% in the median and were mostly too high, most of all in the magnets Fe and FeSn, at 1.7 and 2.6 times the measured."}, "notes": ["BoltzTraP2 interpolated the bands from 168 irreducible k-points. The sums over the Fermi surface are at 300 K, without spin–orbit coupling. The plasma frequency is Drude's, unscreened. All electrons are taken to have one mean free path λ, which isn't calculated. Correlations that make electrons heavier are left out."], "values": {"plasma_frequency_eV": 4.91, "rms_fermi_velocity_1e5_m_per_s": 7.43, "resistivity_times_mean_free_path_1e-16_ohm_m2": 15.6, "lowest_plasma_frequency_eV": 4.16, "highest_plasma_frequency_eV": 5.25, "resistivity_times_mean_free_path_along_best_axis_1e-16_ohm_m2": 13.7, "resistivity_times_mean_free_path_along_worst_axis_1e-16_ohm_m2": 21.1}, "structure": {"cell": {"a": 4.186, "c": 6.688}, "sites": [["Sc", "1a", 0, 0, 0], ["Rh", "1b", 0, 0, 0.5], ["Ga", "1c", 0.5, 0.5, 0], ["Al", "4i", 0, 0.5, 0.2972]], "relaxed_in": "r²SCAN", "starting_structure": "a calculated one from the Open Quantum Materials Database"}, "ground_state": {"method": "r²SCAN", "program": "dft", "energy_above_hull_meV_per_atom": 0, "magnetic_order": "none"}, "notes_on_the_results": {"notes": ["The plasma frequency is 5.25 eV in the ab plane and 4.16 along c, with a root mean square of 4.91. On their own k-mesh, these sums have 0.28 states per eV and atom at the Fermi level.", "The resistivity times λ is 13.7 × 10⁻¹⁶ Ω m² in the ab plane and 21.1 along c, with a harmonic mean of 15.6."]}, "run_times": {"this_property": ["r²SCAN single point with band energies, 2 runs (7 atoms, 384 k-points): 11 s (bands at 75 k-points) and 12 s (bands at 168 k-points) on 4 vCPUs (AMD EPYC).", "r²SCAN single point with band energies (7 atoms, 384 k-points, bands at 320 k-points): 10 s on 16 vCPUs (AMD EPYC).", "BoltzTraP2, band interpolation and Boltzmann transport, 2 runs (7 atoms, 4 bands): 7 s (75 irreducible k-points) and 7 s (168 irreducible k-points) on 4 vCPUs (AMD EPYC).", "Together these used 5.1 vCPU-minutes."]}}